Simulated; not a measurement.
{"formula": "V2CAs", "space_group": "P6_3/mmc", "property": "shifts of the vibrations at Γ with pressure", "method": {"name": "harmonic modes at Γ, from force constants by perturbation theory in r²SCAN, in cells with 2% less and more volume, with the shape and atoms relaxed", "program": "The DFT code, with our own scripts for the modes and their slopes", "known_error": "In our only test on a metal, Sb, the slope was nearly twice the measured one, while in 14 insulators without moments, half of 62 measured slopes, all under 10 cm⁻¹ per GPa, were met within 0.4."}, "notes": ["A Grüneisen parameter is −d ln ν/d ln V, and a slope is that times the frequency over the bulk modulus, both at zero pressure and 0 K.", "In our tests, two codes' Grüneisen parameters differed by up to 0.15 for lines above 170 cm⁻¹, and mostly by up to 0.4 for those from 90 to 150, and none under 90 was compared. For a line near 90 cm⁻¹ that pressure softens fast, they were −5.9 and −4.4.", "In our tests on 20 non-magnetic metals in r²SCAN, 1.5 times the k-points along each axis changed the highest line's Grüneisen parameter by 3% or less in 18, and by 10 and 14% in the other two.", "The k-points can move a metal's low modes far: in our tests a denser mesh raised one by half in one metal, and made a large imaginary one real in another."], "caution": "Some of these results are doubtful; see the notes after them.", "values": {"highest_mode_slope_cm-1_per_GPa": 4.2, "highest_mode_gruneisen_parameter": 1.42, "least_gruneisen_parameter_of_modes_from_50_cm-1": 1.15, "modes": [{"frequency_cm-1": 139, "symmetry": "E2g", "allowed_in": "Raman", "gruneisen_parameter": 1.6, "slope_cm-1_per_GPa": 1.0, "kinetic_energy_and_motion": "As 83%, V 17%"}, {"frequency_cm-1": 143, "symmetry": "E2u", "allowed_in": "neither Raman nor infrared", "gruneisen_parameter": 2.2, "slope_cm-1_per_GPa": 1.4, "kinetic_energy_and_motion": "V 90%"}, {"frequency_cm-1": 187, "symmetry": "B2u", "allowed_in": "neither Raman nor infrared", "gruneisen_parameter": 2.04, "slope_cm-1_per_GPa": 1.8, "kinetic_energy_and_motion": "V 94%"}, {"frequency_cm-1": 202, "symmetry": "B1g", "allowed_in": "neither Raman nor infrared", "gruneisen_parameter": 1.43, "slope_cm-1_per_GPa": 1.4, "kinetic_energy_and_motion": "As 86%"}, {"frequency_cm-1": 220, "symmetry": "E1u", "allowed_in": "infrared", "gruneisen_parameter": 1.73, "slope_cm-1_per_GPa": 1.8, "kinetic_energy_and_motion": "As 60%, V 36%"}, {"frequency_cm-1": 245, "symmetry": "E1g", "allowed_in": "Raman", "gruneisen_parameter": 2.08, "slope_cm-1_per_GPa": 2.4, "kinetic_energy_and_motion": "V 100%"}, {"frequency_cm-1": 273, "symmetry": "A2u", "allowed_in": "infrared", "gruneisen_parameter": 2.38, "slope_cm-1_per_GPa": 3.0, "kinetic_energy_and_motion": "As 59%, V 41%"}, {"frequency_cm-1": 281, "symmetry": "E2g", "allowed_in": "Raman", "gruneisen_parameter": 1.75, "slope_cm-1_per_GPa": 2.3, "kinetic_energy_and_motion": "V 83%, As 17%"}, {"frequency_cm-1": 338, "symmetry": "B1g", "allowed_in": "neither Raman nor infrared", "gruneisen_parameter": 2.54, "slope_cm-1_per_GPa": 4.0, "kinetic_energy_and_motion": "V 86%"}, {"frequency_cm-1": 344, "symmetry": "A1g", "allowed_in": "Raman", "gruneisen_parameter": 1.98, "slope_cm-1_per_GPa": 3.2, "kinetic_energy_and_motion": "V 100%"}, {"frequency_cm-1": 576, "symmetry": "A2u", "allowed_in": "infrared", "gruneisen_parameter": 1.15, "slope_cm-1_per_GPa": 3.1, "kinetic_energy_and_motion": "C 93%; stretches V–C"}, {"frequency_cm-1": 577, "symmetry": "B2u", "allowed_in": "neither Raman nor infrared", "gruneisen_parameter": 1.17, "slope_cm-1_per_GPa": 3.1, "kinetic_energy_and_motion": "C 94%; stretches V–C"}, {"frequency_cm-1": 628, "symmetry": "E1u", "allowed_in": "infrared", "gruneisen_parameter": 1.41, "slope_cm-1_per_GPa": 4.1, "kinetic_energy_and_motion": "C 90%; stretches V–C"}, {"frequency_cm-1": 637, "symmetry": "E2u", "allowed_in": "neither Raman nor infrared", "gruneisen_parameter": 1.42, "slope_cm-1_per_GPa": 4.2, "kinetic_energy_and_motion": "C 90%; stretches V–C"}], "bulk_modulus_GPa": 214, "percent_change_of_axes_for_1_percent_of_volume": {"a": 0.36, "c": 0.29}}, "structure": {"cell": {"a": 3.11, "c": 11.243}, "sites": [["V", "4f", "1/3", "2/3", 0.5915], ["C", "2a", 0, 0, 0], ["As", "2c", "1/3", "2/3", 0.25]], "relaxed_in": "r²SCAN", "starting_structure": "a calculated one from the Materials Project"}, "ground_state": {"method": "r²SCAN", "program": "dft", "energy_above_hull_meV_per_atom": 12, "magnetic_order": "none"}, "notes_on_the_results": {"notes": ["If it's really a metal, free electrons largely hide the infrared lines.", "A separate calculation of its harmonic spectrum, by frozen waves, found no imaginary mode at its own wavevectors."]}, "run_times": {"this_property": ["r²SCAN relaxation in a fixed cell, 7 runs (8 atoms, 1,280 k-points): from 7 s (2 steps) to 10 s (3 steps) on 16 vCPUs (AMD EPYC), summing to 60 s.", "r²SCAN DFPT Γ-point phonons with their ground state, 3 runs (8 atoms, 1,280 k-points): 4.3 to 5.7 min each on 16 vCPUs (AMD EPYC), summing to 15 min.", "Together these used 4.2 vCPU-hours."]}}